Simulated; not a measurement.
{"formula": "Rh2SeSBr2", "space_group": "Cm", "property": "relaxed structure and formation energy", "method": {"name": "r²SCAN+rVV10", "program": "dft", "known_error": "On layered crystals in our tests, it missed measured formation enthalpies by 0.08 eV per atom and volumes by 1.9% on average. Its competing phases and elements may have used any of our builds. Put on one zero, their energies agreed within 0.13 meV per atom in nine of ten, but about one magnetic run in fifty ended in another state."}, "notes": ["A learned potential took the relaxation's first steps, and DFT finished it. No distortion of lower symmetry was looked for, except any that an order of spins or orbitals brings, so the crystal may be unstable against one.", "The hull is built from a list of measured and predicted phases of these elements, in the same method. Most of those were relaxed by a learned potential and then loosely by DFT, which in a few left the potential's cell as it was.", "In our tests the cohesive energies of 22 transition metals missed by 0.4 eV per atom on average, and a compound carries its elements' errors in proportion.", "A label such as Rh1 counts that element's sites, in the structure's order.", "Our list of phases has no other structure of this formula, so none was compared."], "caution": "Some of these results are doubtful; see the notes after them.", "structure": {"cell": {"a": 13.185, "b": 3.501, "c": 6.441, "beta": 117.88}, "sites": [["Rh", "2a", 0, 0, 0], ["Rh", "2a", 0.4958, 0, 0.4671], ["Se", "2a", 0.6101, 0, 0.2648], ["S", "2a", 0.901, 0, 0.2152], ["Br", "2a", 0.1234, 0, 0.7836], ["Br", "2a", 0.3686, 0, 0.682]], "relaxed_in": "r²SCAN+rVV10", "before_relaxation": {"source": "a calculated one from the Open Quantum Materials Database", "space_group": "Cm", "cell": {"a": 13.852, "b": 3.543, "c": 6.547, "beta": 116.21}, "sites": [["Rh", "2a", 0, 0, 0], ["Rh", "2a", 0.496, 0, 0.4669], ["Se", "2a", 0.603, 0, 0.2562], ["S", "2a", 0.9085, 0, 0.2237], ["Br", "2a", 0.1157, 0, 0.7738], ["Br", "2a", 0.3755, 0, 0.6909]]}}, "values": {"formation_energy_eV_per_atom": -0.569, "energy_above_hull_meV_per_atom": 18, "cohesive_energy_eV_per_atom": 3.97, "band_gap_eV": 0.89, "gap_is_direct": false, "least_direct_gap_eV": 0.91, "density_g_per_cm3": 6.02, "volume_Å3_per_atom": 21.9, "magnetic_order": "none", "dimensions_of_bonding": 2, "is_polar": true, "nearest_neighbours_Å": {"Rh–S": 2.31, "Rh–Se": 2.4, "Rh–Br": 2.59}, "neighbours": {"Rh1": "1 S at 2.31 Å, 2 Se at 2.40 Å and 3 Br (1 at 2.59 and 2 at 2.63 Å) [RhSSe₂Br₃ octahedron, angles 83 to 97°]", "Rh2": "2 S at 2.32 Å, 1 Se at 2.41 Å and 3 Br (2 at 2.62 and 1 at 2.63 Å) [RhS₂SeBr₃ octahedron, angles 84 to 98°]", "Se": "3 Rh (2 at 2.40 and 1 at 2.41 Å)", "S": "3 Rh (1 at 2.31 and 2 at 2.32 Å)", "Br1": "3 Rh (1 at 2.59 and 2 at 2.62 Å)", "Br2": "3 Rh at 2.63 Å"}, "shortest_distances_of_other_pairs_Å": {"Rh–Rh": 3.5}, "lowest_mixture_of_other_formulas": [{"formula": "RhSeBr", "space_group": "C2/m", "share_of_atoms": 0.5, "formation_energy_eV_per_atom": -0.564, "structure_is_from": "Alexandria"}, {"formula": "Rh2S3", "space_group": "Pbcn", "share_of_atoms": 0.278, "formation_energy_eV_per_atom": -0.647, "structure_is_from": "the Materials Project"}, {"formula": "RhBr3", "space_group": "C2/m", "share_of_atoms": 0.222, "formation_energy_eV_per_atom": -0.563, "structure_is_from": "the Materials Project"}], "energy_above_that_mixture_meV_per_atom": 18}, "notes_on_the_results": {"notes": ["Through its 2 Se, 1 S and 3 Br, Rh1 shares edges with 6 Rh. Through its 1 Se, 2 S and 3 Br, Rh2 shares edges with 6 Rh.", "The strongest bonds, judged by their lengths, form layers, and the shortest contact between those is Br–Br at 3.59 Å.", "The formation energy is relative to fcc Rh, trigonal Se, orthorhombic S₈ and solid Br₂.", "No moments survive from a start with parallel spins.", "The band gap is indirect, from a point near k = (1.02, 0, −0.38) to the zone-boundary point k = (1, 0, −0.5). At their nearest, the two edges' k-points lie 0.13 Å⁻¹ apart. The least direct gap lies at the zone-boundary point k = (1, 0, −0.5). Here k is in the reciprocal axes of the conventional cell.", "In our tests on compounds of Rh, Ir, Pd, Pt or Au with oxygen or a halogen, so narrow a gap in r²SCAN+rVV10 was typically 45 to 65% narrower than HSE06's, which may itself be too wide."]}, "run_times": {"relaxation_and_ground_state": ["The learned potential PET-MAD, first guess at the structure, which DFT may not use (6 atoms): 13 s on 4 vCPUs (AMD EPYC).", "r²SCAN+rVV10 single point (6 atoms, 64 k-points, spin-polarised): 15 s on 4 vCPUs (Intel Xeon).", "r²SCAN+rVV10 relaxation (6 atoms, 64 k-points, 8 steps): 37 s on 4 vCPUs (Intel Xeon).", "r²SCAN+rVV10 relaxation (6 atoms, 288 k-points, 6 steps): 18 s on 16 vCPUs (Intel Xeon).", "r²SCAN+rVV10 single point with band energies (6 atoms, 200 k-points, bands at 284 k-points): 14 s on 16 vCPUs (Intel Xeon).", "r²SCAN+rVV10 single point with band energies (6 atoms, 200 k-points, bands at 25 k-points): 17 s on 4 vCPUs (Intel Xeon).", "Together these used 14 vCPU-minutes."]}}